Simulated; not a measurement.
{"formula": "GaNbO4", "space_group": "C2/m", "property": "elastic stiffness", "method": {"name": "r²SCAN, from the stresses under strains of about 1% with the atoms relaxed, at 0 K", "program": "dft", "known_error": "In our tests of r²SCAN on semiconductors and insulators without moments, the bulk modulus was typically 6% from the measured one (167 crystals), and the shear modulus 4%, mostly too high (57)."}, "notes": ["The constants are the independent ones, in Voigt's notation, with x along a and y in the plane of a and b.", "The first three moduli are a polycrystal's, as Hill's means of Reuss's and Voigt's bounds, and they give the sound speeds and the Debye temperature. The hydrostatic bulk modulus is a single crystal's, in the limit of zero pressure. The minimum conductivity is Cahill's estimate of what vibrations alone would carry in the same solid fully disordered, at high temperature, and isn't the crystal's.", "An elastically stable crystal can still have unstable vibrations.", "The remaining notes are on the crystal's structure and ground state.", "In a wide-gap oxide of Ti, V, Nb, Ta, Mo or W, the gap in r²SCAN is typically 0 to 15% below the measured edge of absorption, by our tests."], "values": {"bulk_modulus_GPa": 188, "shear_modulus_GPa": 67.3, "young_modulus_GPa": 180, "poisson_ratio": 0.34, "elastically_stable": true, "elastic_constants_GPa": {"C11": 267, "C12": 151, "C13": 126, "C22": 325, "C23": 112, "C33": 325, "C44": 56.0, "C55": 57.7, "C66": 58.2, "C15": -2.8, "C25": -9.1, "C35": 3.4, "C46": -5.4}, "density_g_per_cm3": 5.04, "hydrostatic_bulk_modulus_GPa": 188, "bulk_modulus_bounds_GPa": [188, 189], "shear_modulus_bounds_GPa": [65.1, 69.5], "universal_anisotropy_index": 0.35, "bulk_over_shear_modulus": 2.8, "young_moduli_along_x_y_z_GPa": [177, 232, 258], "linear_compressibilities_along_x_y_z_per_TPa": [2.06, 1.52, 1.75], "longitudinal_sound_speed_km_per_s": 7.43, "transverse_sound_speed_km_per_s": 3.65, "mean_sound_speed_km_per_s": 4.1, "debye_temperature_K": 527, "minimum_lattice_thermal_conductivity_W_per_m_K": 1.5}, "structure": {"cell": {"a": 12.491, "b": 3.795, "c": 6.622, "beta": 107.9}, "sites": [["Ga", "4i", 0.1976, 0, 0.316], ["Nb", "4i", 0.1035, 0, 0.7323], ["O", "4i", 0.0543, 0, 0.3649], ["O", "4i", 0.1379, 0, 0.0162], ["O", "4i", 0.259, 0, 0.6454], ["O", "4i", 0.3621, 0, 0.2979]], "relaxed_in": "r²SCAN", "starting_structure": "a measured one from the Crystallography Open Database"}, "ground_state": {"method": "r²SCAN", "program": "dft", "energy_above_hull_meV_per_atom": 0, "magnetic_order": "none"}, "notes_on_the_results": {"notes": ["The remaining notes are on the crystal's structure and ground state.", "The crystal's relaxation began in space group C2 with 12 atoms in the primitive cell, and ended within 0.03 Å of the higher symmetry of space group C2/m."]}, "run_times": {"this_property": ["r²SCAN relaxation in a fixed cell for the elastic constants, 9 runs (12 atoms, 135 k-points): from 5 s (1 step) to 40 s (7 steps) on 16 vCPUs, summing to 3.4 min."]}}